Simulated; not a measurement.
{"formula": "DyZn2", "space_group": "Imma", "property": "pair of antisites", "of": {"defect": "Dy and Zn on each other's sites", "charge": 0}, "method": {"name": "r²SCAN supercell, relaxed in a fixed cell", "program": "our DFT code", "known_error": "It wasn't checked against measurement; in our tests larger cells changed it by up to 0.52 eV, and may change it by more where the two atoms aren't neighbours or leave their sites."}, "notes": ["Two nearby atoms of unlike elements, from among Dy and Zn, were exchanged in a supercell of 48 atoms that repeats every 10.3 Å, and all atoms were relaxed in the fixed cell.", "The remaining notes are on the crystal's structure and ground state.", "Dy is calculated as trivalent, with its 4f electrons held in the core, so their moment and levels are left out. Its PAW file is pslibrary's, regenerated with an added f projector that was set by agreement with VASP."], "caution": "The crystal's structure or ground state is in some doubt; see the notes after the results.", "values": {"energy_to_exchange_two_nearby_atoms_eV": 2.9}, "structure": {"cell": {"a": 4.422, "b": 7.06, "c": 7.497}, "sites": [["Dy", "4e", 0, 0.25, 0.0284], ["Zn", "8h", 0, 0.0433, 0.6659]], "relaxed_in": "r²SCAN", "starting_structure": "a calculated one from the Materials Project"}, "ground_state": {"method": "r²SCAN", "program": "our DFT code", "energy_above_hull_meV_per_atom": 0, "magnetic_order_without_4f_moments": "none"}, "notes_on_the_results": {"notes": ["The cheapest pair that stays exchanged is Dy–Zn (3.08 Å), whose exchange takes 2.90 eV.", "The mean distance to the atoms that were nearest to each site goes from 3.10 to 3.27 Å with Zn on Dy's site (11 Zn and 1 Dy, which end at 2.53 to 4.36 Å) and from 2.55 to 2.90 Å with Dy on Zn's site (3 Zn, which end at 2.71 to 3.26 Å). Those atoms are each site's nearest before the swap, and needn't be so afterwards. The distances that shorten by 0.4 Å or more, to under 3.6 Å, are 2 Dy–Zn from 3.87 to 3.05 Å, 1 Dy–Zn from 3.99 to 3.06 Å, 2 Zn–Zn from 3.20 to 2.56 Å, 1 Zn–Zn from 3.09 to 2.67 Å, 1 Dy–Zn from 4.42 to 3.56 Å and 1 Zn–Zn from 4.14 to 3.35 Å. In all, 1 Zn and 1 Dy move by 1.1 Å.", "The final run's finer k-points raised the swap's energy by 0.11 eV, which is included. A learned potential (PET-OMat) gave DFT its first guess. It also pushed the atoms around this pair to look for other minima, and the lowest that it reached in that way led DFT to the form that counts. Dy–Zn (3.02 Å) and Dy–Zn (3.20 Å) don't count, since on relaxing one of the two atoms goes back to its own site. But the exchange of Dy–Zn (3.02 Å) then leaves another defect, with an atom of Zn 2.2 Å from the nearest Zn site. That takes only about 1.9 eV, on the relaxation's k-points and with no further check, so the crystal may disorder more easily than its swap suggests.", "The remaining notes are on the crystal's structure and ground state.", "Learned potentials relaxed some other structures of this formula and put them higher, and DFT didn't calculate them, so one may still be lower."]}, "run_times": {"this_property": ["The learned potential PET-OMat, relaxations of a supercell with an antisite pair (48 atoms, 3 defect positions): 72 s on 16 vCPUs (AMD EPYC).", "Our DFT code, r²SCAN relaxation in a fixed cell, 5 runs (48 atoms, 16 k-points): from 45 s (4 steps) to 3.6 min (7 steps) on 16 vCPUs (Intel Xeon), summing to 8.9 min.", "Our DFT code, r²SCAN single point, 2 runs (6 atoms): 12 s (128 k-points) and 24 s (1,536 k-points) on 4 vCPUs (Intel Xeon).", "Our DFT code, r²SCAN single point (48 atoms, 192 k-points): 4.0 min on 16 vCPUs (Intel Xeon).", "Together these used 3.8 vCPU-hours.", "Its runs, timed or not, include those on the perfect crystal."]}}